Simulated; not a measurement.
{"formula": "C10H14ClNO3", "space_group": "P2_1", "property": "relaxed structure and formation energy", "method": {"name": "r²SCAN+rVV10", "program": "dft", "known_error": "On molecular and organic crystals with hydrogen in our tests, none with a Hubbard U, it put 14 formation energies 0.1 eV per atom below their measured enthalpies, and made volumes 5% too small, on average. Its competing phases and elements may have used any of our builds. Put on one zero, their energies agreed within 0.13 meV per atom in nine of ten, but about one magnetic run in fifty ended in another state."}, "notes": ["The hull is built from a list of measured and predicted phases of these elements, in the same method. Most of those were relaxed by a learned potential and then loosely by DFT, which in a few left the potential's cell as it was.", "The formation energy leaves out zero-point energy, which matters with so much hydrogen, and in our tests those of compounds rich in N–H bonds lay 0.06 to 0.19 eV per atom below their measured enthalpies.", "The cohesive energy is relative to free atoms, and not to free molecules.", "An organic compound can lie far above the hull and still keep, since its bonds change only over high barriers.", "The groups are judged by their atoms' distances, and leave out bonds to metals.", "A label such as C1 counts that element's sites, in the structure's order.", "The formation energy is relative to graphite, H₂ molecules, O₂ molecules, N₂ molecules and Cl₂ molecules.", "Our list of phases has no other structure of this formula, so none was compared.", "In a crystal of molecules, the gap in r²SCAN+rVV10 was typically 35 to 45% narrower than by G₀W₀ in our tests."], "caution": "Some of these results are doubtful; see the notes after them.", "values": {"formation_energy_eV_per_atom": -0.354, "energy_above_hull_meV_per_atom": 168, "cohesive_energy_eV_per_atom": 4.64, "band_gap_eV": 3.83, "gap_is_direct": true, "least_direct_gap_eV": 3.83, "density_g_per_cm3": 1.43, "volume_Å3_per_atom": 9.3, "magnetic_order": "none", "covalent_groups_of_non_metals_per_formula_unit": {"C10H14NO3": 1}, "dimensions_of_bonding": 0, "is_polar": true, "nearest_neighbours_Å": {"H–O": 0.98, "H–N": 1.03, "C–H": 1.08, "C–O": 1.21, "C–C": 1.39, "H–Cl": 2.11}, "neighbours": {"C1": "3 H at 1.09 Å and 1 O at 1.45 Å", "C2": "2 O at 1.21 and 1.33 Å (125° apart) and 1 C at 1.51 Å", "C3, C4, C9 and C10": "1 H at 1.08 to 1.09 Å and 2 C at 1.39 to 1.40 Å (C–C–C 119 to 122°)", "C5": "2 H at 1.09 Å (107° apart) and 2 C at 1.50 and 1.53 Å (C–C–C 116°)", "C6": "3 C (2 at 1.40 and 1 at 1.50 Å)", "C7": "1 H at 1.09 Å, 1 N at 1.48 Å and 2 C at 1.51 and 1.53 Å", "C8": "1 O at 1.35 Å and 2 C at 1.40 Å", "H1, H2, H3, H4, H5, H6, H7, H8, H10 and H13": "1 C at 1.08 to 1.09 Å", "H9": "1 O at 0.98 Å, facing 1 Cl at 2.18 Å (O–H···Cl 173°)", "H11, H12 and H14": "1 N at 1.03 to 1.04 Å, facing 1 Cl at 2.11 to 2.23 Å (N–H···Cl 148 to 169°)", "O1": "2 C at 1.33 and 1.45 Å (117° apart)", "O2": "1 C at 1.21 Å", "O3": "1 H at 0.98 Å and 1 C at 1.35 Å", "N": "3 H (1 at 1.03 and 2 at 1.04 Å) and 1 C at 1.48 Å", "Cl": "4 H (1 at 2.11, 2 at 2.18 and 1 at 2.23 Å)"}, "lowest_mixture_of_other_formulas": [{"formula": "H2O", "space_group": "R-3", "share_of_atoms": 0.31, "formation_energy_eV_per_atom": -1.067, "structure_is_from": "the Materials Project"}, {"formula": "C", "share_of_atoms": 0.31}, {"formula": "NH4Cl", "space_group": "P-43m", "share_of_atoms": 0.207, "formation_energy_eV_per_atom": -0.706, "structure_is_from": "the Materials Project"}, {"formula": "CH4", "space_group": "I-43m", "share_of_atoms": 0.172, "formation_energy_eV_per_atom": -0.258, "structure_is_from": "the Materials Project"}], "energy_above_that_mixture_meV_per_atom": 168}, "structure": {"cell": {"a": 9.515, "b": 5.388, "c": 11.245, "beta": 110.67}, "sites": [["C", "2a", 0.0429, -0.0144, 0.1398], ["C", "2a", 0.1903, 0.6552, 0.8719], ["C", "2a", 0.1568, 0.6245, 0.5703], ["C", "2a", 0.1782, 0.5, 0.47], ["C", "2a", 0.2013, 0.9993, 0.7171], ["C", "2a", 0.2289, 0.8501, 0.6145], ["C", "2a", 0.2654, 0.8906, 0.8511], ["C", "2a", 0.2707, 0.6012, 0.4098], ["C", "2a", 0.3254, 0.9433, 0.5563], ["C", "2a", 0.3463, 0.8233, 0.4547], ["H", "2a", 0.0044, 0.9384, 0.039], ["H", "2a", 0.0306, 0.8256, 0.1947], ["H", "2a", 0.0801, 0.5451, 0.6123], ["H", "2a", 0.0812, 0.027, 0.696], ["H", "2a", 0.1227, 0.3249, 0.4361], ["H", "2a", 0.1584, 0.05, 0.1736], ["H", "2a", 0.2517, 0.0287, 0.9174], ["H", "2a", 0.2515, 0.1827, 0.7215], ["H", "2a", 0.3373, 0.5819, 0.2685], ["H", "2a", 0.3824, 0.118, 0.5892], ["H", "2a", 0.4525, 0.6825, 0.8475], ["H", "2a", 0.4731, 0.8232, 0.9861], ["H", "2a", 0.4182, 0.9046, 0.4088], ["H", "2a", 0.481, 0.9935, 0.8635], ["O", "2a", 0.044, 0.6921, 0.8412], ["O", "2a", 0.2557, 0.4629, 0.9127], ["O", "2a", 0.2813, 0.4789, 0.3081], ["N", "2a", 0.4288, 0.8424, 0.8884], ["Cl", "2a", 0.4361, 0.8396, 0.1711]], "relaxed_in": "r²SCAN+rVV10", "before_relaxation": {"source": "a measured one from the Crystallography Open Database", "space_group": "P2_1", "cell": {"a": 9.943, "b": 5.351, "c": 11.154, "beta": 105.38}, "sites": [["C", "2a", 0.0808, 0, 0.1513], ["C", "2a", 0.1472, 0.6441, 0.8614], ["C", "2a", 0.1502, 0.6142, 0.5642], ["C", "2a", 0.179, 0.4878, 0.4657], ["C", "2a", 0.1863, 0.9868, 0.7125], ["C", "2a", 0.2198, 0.8352, 0.6097], ["C", "2a", 0.2309, 0.8701, 0.8427], ["C", "2a", 0.2779, 0.5819, 0.4092], ["C", "2a", 0.3205, 0.9223, 0.5541], ["C", "2a", 0.3499, 0.7981, 0.4543], ["H", "2a", 0.0544, 0.9439, 0.0646], ["H", "2a", 0.0742, 0.8595, 0.2059], ["H", "2a", 0.082, 0.5496, 0.6015], ["H", "2a", 0.0844, 0.0156, 0.6908], ["H", "2a", 0.1313, 0.3367, 0.4364], ["H", "2a", 0.1768, 0.0627, 0.1727], ["H", "2a", 0.22, 0.0007, 0.9035], ["H", "2a", 0.232, 0.152, 0.7157], ["H", "2a", 0.3407, 0.5435, 0.2704], ["H", "2a", 0.3705, 0.0703, 0.585], ["H", "2a", 0.3915, 0.6593, 0.8302], ["H", "2a", 0.4105, 0.7611, 0.9576], ["H", "2a", 0.4188, 0.8614, 0.4175], ["H", "2a", 0.4325, 0.9248, 0.8568], ["O", "2a", 0.0127, 0.6983, 0.8326], ["O", "2a", 0.1974, 0.4439, 0.8979], ["O", "2a", 0.2974, 0.4532, 0.3092], ["N", "2a", 0.381, 0.7967, 0.875], ["Cl", "2a", 0.4615, 0.7919, 0.1647]]}}, "measured": ["Measured at 100 K: a = 9.943 Å, b = 5.351 Å, c = 11.154 Å and β = 105.38° (Bryndal et al., Acta Crystallographica C, 2006; COD 2014312). The relaxed volume is 5.7% smaller. In the measured cell, the relaxed fractional coordinates put the farthest atom 0.66 Å from its measured place."], "notes_on_the_results": {"notes": ["DFT reaches this structure both by itself and after a learned potential has taken the relaxation's first steps. No distortion of lower symmetry was looked for, except any that an order of spins or orbitals brings, so the crystal may be unstable against one.", "The crystal's relaxation moved far from the starting structure.", "Its volume ends 6% smaller than in the measured structure from which it began. The calculation leaves out thermal and zero-point expansion.", "The strongest bonds, judged by their lengths, form separate C₁₀H₁₄O₃N groups and single Cl atoms, and the shortest contact between those is H–Cl at 2.11 Å. Between atoms other than H it is O–N at 3.11 Å.", "No moments survive from a start with parallel spins.", "The band gap is direct, at a point near k = (0.03, 0.42, 0.47). The conduction bands are as low at a point near k = (0.04, 0.38, −0.06), to within 0.01 eV. Here k is in the reciprocal axes of the conventional cell."]}, "run_times": {"relaxation_and_ground_state": ["The learned potential PET-MAD, first guess at the structure, which DFT may not use (58 atoms): 38 s on 4 vCPUs (AMD EPYC).", "r²SCAN+rVV10 single point, 2 runs (58 atoms, spin-polarised): 25 s (24 k-points) and 26 s (18 k-points) on 16 vCPUs.", "r²SCAN+rVV10 relaxation, 5 runs (58 atoms): from 20 s (80 k-points, 2 steps) to 39 s (18 k-points, 20 steps) on 16 vCPUs, summing to 2.4 min.", "r²SCAN+rVV10 single point with band energies, 3 runs (58 atoms, 24 k-points): from 37 s (bands at 56 k-points) to 44 s (bands at 15 k-points) on 16 vCPUs, summing to 2.0 min.", "Together these used 85 vCPU-minutes."]}}